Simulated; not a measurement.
{"formula": "Mg3ZnO4", "space_group": "Pmmm", "property": "point defect", "of": {"defect": "Al on Mg's site", "site": ["Mg", "1a", 0, 0, 0]}, "method": {"name": "HSE06 supercell at one k-point, with the atoms held where r²SCAN left them after a search in PBEsol, and corrected for its size", "program": "VASP 6.6.1, with our DFT code for the band gap and the permittivities, and pydefect 0.10.1 for the correction"}, "notes": ["Charges from +1 to −1 were calculated, in a supercell of 96 atoms whose images lie 10.3 Å apart. There, at one mean-value k-point, away from Γ, VASP relaxed eleven defect structures with PBEsol, and then, with r²SCAN, the best at each charge that the defect held. A relaxation stops, often at its first step in the second functional, once it is predicted to gain under 4 meV more in the first or 8 meV in the second, and that gain is counted. One that runs out of steps may have up to 50 meV left. The size correction (after Kumagai and Oba) uses a static permittivity of 11.9 to 13.0 by axis. Of two sites it is on the one that is lowest at a charge of +1, by 0.19 eV in PBEsol. Its other charges were started only there, and on another site its levels may differ.", "Only the nearest neighbours are listed, so longer bonds may be left out.", "The remaining notes are on the crystal's structure and ground state.", "The gap in r²SCAN is typically 20 to 30% too narrow, by our tests."], "caution": "Some of these results are doubtful; see the notes after them.", "structure": {"cell": {"a": 2.988, "b": 4.219, "c": 5.968}, "sites": [["Mg", "1a", 0, 0, 0], ["Mg", "2t", 0.5, 0.5, 0.2501], ["Zn", "1c", 0, 0, 0.5], ["O", "1e", 0, 0.5, 0], ["O", "1g", 0, 0.5, 0.5], ["O", "2s", 0.5, 0, 0.2447]], "relaxed_in": "r²SCAN", "starting_structure": "a calculated one from the Alexandria database"}, "values": {"host_band_gap_eV": 4.88, "stable_charges": [1, 0], "transition_levels": [{"charges": "+1/0", "above_valence_band_eV": 4.85, "below_conduction_band_eV": 0.03, "kind": "shallow donor"}]}, "ground_state": {"method": "r²SCAN", "program": "our DFT code", "energy_above_hull_meV_per_atom": 23, "magnetic_order": "none"}, "notes_on_the_results": {"notes": ["VASP then ran HSE06 on two of the defect's structures and on the perfect cell, with the atoms held. Those are the states that were stable in r²SCAN or might become so, and the hybrid hasn't tested any other charge. The valence-band top is the perfect cell's highest level, moved by r²SCAN's step from its k-point to the true top, and the gap of 4.9 eV is HSE06's by our DFT code.", "As the Fermi level rises through the gap, the defect's charge goes from +1 to 0. (+1/0) is shallow: no deeper state of its electron was found, and a hydrogen-like model with a calculated band mass of 0.34 free-electron masses binds it by roughly 0.03 eV. No negative state was found to be stable in the gap.", "Counting from the valence-band top, the study from r²SCAN's energies, in the same gap, has (+1/0) shallow, about 0.03 eV from the conduction-band bottom by a hydrogen-like model.", "At a charge of +1, it has 6 O at 1.94 to 2.00 Å, where Mg had 6 O at 2.10 Å.", "In HSE06 some of the charge is in a band at a charge of 0, so that state is left out.", "At a charge of −1 the extra electrons spread widely from each of the search's usual starting structures that settled in PBEsol, whose conduction band lies too low. So four distorted starting structures were relaxed again at a k-point where that band lies 1.02 eV higher. None gave a settled structure with those electrons localised in the gap. A DX centre isn't ruled out.", "These further numbers aren't settled. A state at a charge of 0 isn't counted, since some of the charge is in a band. If it is counted, then by HSE06's own states, at +1 and 0, (+1/0) lies 0.14 eV inside the conduction band. The energy of so spread an electron depends on the cell. At its one k-point, the perfect crystal's lowest empty level lies 0.56 eV above the conduction-band bottom, and the electron gains up to 0.14 eV by exchange with itself.", "A shallow level's depth isn't the hybrid's own, since the model takes its mass and permittivity from the study in r²SCAN. HSE06 often makes so wide a gap too narrow, by a few tenths of an eV or, in the widest, by over 2 eV, so levels may lie further from one edge or both than is given, and one just inside the true gap may be missed.", "Another form of this crystal is 1 meV per atom lower, so this one may be unstable to a distortion that this supercell can't hold."], "on_the_method": {"known_error": "Twenty donors' levels were 0.13 eV from measured ones on average, but the eight deeper than 0.1 eV were 0.3 off and the worst 1.2."}}, "run_times": {"this_property": ["Our DFT code, r²SCAN single point (8 atoms, 120 k-points): 6 s on 4 vCPUs (AMD EPYC).", "Our DFT code, HSE06 single point with band energies (8 atoms, 108 k-points, bands at 4 k-points): 30 s on 16 vCPUs (AMD EPYC).", "Our DFT code, r²SCAN single point with band energies (8 atoms, 256 k-points, bands at 4 k-points): 6 s on 4 vCPUs (AMD EPYC).", "Our DFT code, r²SCAN DFPT Γ-point phonons, permittivity and Born charges with their ground state (8 atoms, 120 k-points, further k-points of its own for the field's response): 13 s on 16 vCPUs (AMD EPYC).", "pydefect, finite-size charge corrections, 12 runs: 2 to 3 s each on 4 vCPUs, summing to 25 s.", "Its runs, timed or not, include those on the perfect crystal, and the semilocal search for the defect's structures."]}}